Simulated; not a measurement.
{"formula": "YbCoGa5", "space_group": "P4/mmm", "property": "relaxed structure and formation energy", "method": {"name": "r²SCAN", "program": "dft", "known_error": "On alloys and other crystals with few anions or none in our tests, it missed measured formation enthalpies by 0.05 eV per atom and volumes by 1.5% on average."}, "notes": ["A learned potential took the relaxation's first steps, and DFT finished it. No distortion of lower symmetry was looked for, except any that an order of spins or orbitals brings, so the crystal may be unstable against one.", "The values with spin–orbit coupling rest on a further run, with no atom moved. All the others leave it out.", "The hull is built from a list of measured and predicted phases of these elements, in the same method. Most of those were relaxed by a learned potential and then loosely by DFT, which in a few left the potential's cell as it was.", "In our tests the cohesive energies of 22 transition metals missed by 0.4 eV per atom on average, and a compound carries its elements' errors in proportion.", "The states at the Fermi level are averaged over about 0.1 eV.", "A label such as Ga1 counts that element's sites, in the structure's order.", "The formation energy is relative to fcc Yb, ferromagnetic fcc Co (lower in r²SCAN than its usual form) and α-Ga.", "Our list of phases has no other structure of this formula, so none was compared.", "r²SCAN binds trivalent Yb too weakly, by about 0.6 eV for each Yb atom beyond its usual error, and divalent YbCl₂ by 0.4, in our tests against measurement. It also puts Yb's filled 4f levels too high, which narrows the gap of a compound of divalent Yb or closes it. r²SCAN puts the magnetic metals Cr, Fe and Co too low in energy beside many of their compounds, so one that has been made can seem unstable, most of all where that element is among its competing phases. In our tests, the formation energies of CoSb, Co₂P, Zr₂Co, HfCo₂, FeGe, FeSi and Cr₃Si lay about 0.1 to 0.2 eV per atom above measured ones, but those of Pt's alloys with Cr or Fe (CrPt₃, FePt, FePt₃ and Fe₃Pt) lay about as far below."], "values": {"formation_energy_eV_per_atom": -0.42, "energy_above_hull_meV_per_atom": 0, "cohesive_energy_eV_per_atom": 3.41, "band_gap_eV": 0.0, "states_at_fermi_level_per_eV_per_atom": 0.39, "unenhanced_sommerfeld_coefficient_mJ_per_K2_per_mol_of_atoms": 0.92, "density_g_per_cm3": 8.33, "volume_Å3_per_atom": 16.54, "magnetic_order": "none", "formation_energy_with_spin_orbit_eV_per_atom": -0.429, "band_gap_with_spin_orbit_eV": 0.0, "states_at_fermi_level_with_spin_orbit_per_eV_per_atom": 0.5, "dimensions_of_bonding": 3, "is_polar": false, "nearest_neighbours_Å": {"Co–Ga": 2.44, "Ga–Ga": 2.57, "Yb–Ga": 2.93}, "neighbours": {"Yb": "12 Ga (8 at 2.93 and 4 at 2.94 Å)", "Co": "8 Ga at 2.44 Å [cube]", "Ga1": "8 Ga at 2.93 Å and 4 Yb at 2.94 Å [cuboctahedron]", "Ga2": "2 Co at 2.44 Å, 7 Ga (1 at 2.57, 2 at 2.93 and 4 at 2.94 Å) and 2 Yb at 2.93 Å"}, "shortest_distances_of_other_pairs_Å": {"Yb–Co": 3.35}, "lowest_mixture_of_other_formulas": [{"formula": "Yb4Co3Ga16", "space_group": "P4/mmm", "share_of_atoms": 0.548, "formation_energy_eV_per_atom": -0.457, "structure_is_by_analogy": true}, {"formula": "YbCo2Ga8", "space_group": "Pbam", "share_of_atoms": 0.393, "formation_energy_eV_per_atom": -0.334, "structure_is_from": "the Materials Project"}, {"formula": "YbGa4", "space_group": "C2/m", "share_of_atoms": 0.059, "formation_energy_eV_per_atom": -0.426, "structure_is_from": "the Materials Project"}], "energy_above_that_mixture_meV_per_atom": -14}, "measured": ["Measured at 298 K: a = 4.190 Å and c = 6.727 Å (Okudzeto et al., Crystal Growth & Design, 2009; COD 4509345). The relaxed volume is 2.0% smaller. In the measured cell, the relaxed fractional coordinates put every atom within 0.01 Å of its measured place.", "Measurements find no magnetic order, on a single crystal (quoted by Zhu et al., arXiv:1307.3643, 2013).", "The measured Sommerfeld coefficient is 11.2 mJ/K² per mole of formula units, on a single crystal (quoted by Zhu et al., arXiv:1307.3643, 2013).", "Measured: Sommerfeld coefficient 1.6 mJ/(K² mol of atoms) (on a single crystal).", "Measured: volume 16.87 Å³/atom (298 K, diffraction)."], "structure": {"cell": {"a": 4.159, "c": 6.692}, "sites": [["Yb", "1a", 0, 0, 0], ["Co", "1b", 0, 0, 0.5], ["Ga", "1c", 0.5, 0.5, 0], ["Ga", "4i", 0, 0.5, 0.308]], "relaxed_in": "r²SCAN", "before_relaxation": {"source": "a measured one from the Crystallography Open Database", "space_group": "P4/mmm", "cell": {"a": 4.19, "c": 6.727}, "sites": [["Yb", "1a", 0, 0, 0], ["Co", "1b", 0, 0, 0.5], ["Ga", "1c", 0.5, 0.5, 0], ["Ga", "4i", 0, 0.5, 0.3074]]}}, "notes_on_the_results": {"notes": ["The relaxed crystal is itself among the listed phases, one from the Materials Project, and the Materials Project or the COD lists a sample in its space group.", "No lower state came from starting with parallel or opposed spins."]}, "run_times": {"relaxation_and_ground_state": ["r²SCAN single point, 10 runs: from 12 s (7 atoms, 294 k-points, light settings) to 3.7 min (14 atoms, 147 k-points, spin-polarised, light settings) on 4 vCPUs (AMD EPYC), summing to 10 min.", "r²SCAN relaxation (7 atoms, 384 k-points, 6 steps): 62 s on 4 vCPUs (AMD EPYC).", "r²SCAN single point with band energies (7 atoms, 384 k-points, bands at 186 k-points): 26 s on 4 vCPUs (AMD EPYC).", "r²SCAN single point with density of states (7 atoms, 245 k-points, 1,960-point k-mesh for the density of states): 20 s on 4 vCPUs (AMD EPYC).", "r²SCAN+SOC single point with density of states (7 atoms, 245 k-points, 1,960-point k-mesh for the density of states): 76 s on 16 vCPUs (AMD EPYC).", "Together these used 68 vCPU-minutes."]}}